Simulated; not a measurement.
{"formula": "ZnMnO2", "space_group": "I-42d", "property": "band gap", "method": {"name": "HSE06, without phonons or spin–orbit coupling", "program": "dft", "known_error": "In our tests on eight chalcogenides of divalent manganese, HSE06 missed the measured gap by 0.3 eV on average, and was about 1 eV too narrow in the one oxide."}, "notes": ["Coordinates of k are in the reciprocal axes of the conventional cell.", "The remaining notes are on the crystal's structure and ground state.", "r²SCAN+U can choose the wrong magnetic order, or give one to a crystal that really has none."], "values": {"band_gap_eV": 2.14, "gap_type": "indirect, but nearly direct", "valence_top_at": "zone-boundary point k = (0.5, 0.5, 0.5)", "conduction_bottom_at": "Γ", "least_direct_gap_eV": 2.17, "least_direct_gap_at": "Γ", "sizes_of_the_largest_moments_within_atomic_spheres_μB": {"Mn": 4.03}}, "structure": {"cell": {"a": 4.67, "c": 9.179}, "sites": [["Zn", "4a", 0, 0, 0], ["Mn", "4b", 0, 0, 0.5], ["O", "8d", 0.2356, 0.25, 0.125]], "relaxed_in": "r²SCAN+U (U = 1.7 eV on Mn)", "starting_structure": "a calculated one from the Open Quantum Materials Database"}, "ground_state": {"method": "r²SCAN+U", "program": "dft", "energy_above_hull_meV_per_atom": 15, "band_gap_eV": 1.17, "magnetic_order": "antiferromagnetic"}, "run_times": {"this_property": ["HSE06 single point with band energies (8 atoms, 75 k-points, bands at 5 k-points, spin-polarised): 30 s on 16 vCPUs (AMD EPYC)."]}}